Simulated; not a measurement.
{"formula": "PbCH5SBr3", "space_group": "Pm", "property": "spin–orbit splittings at the band edges", "method": {"name": "r²SCAN with spin–orbit coupling", "program": "dft", "known_error": "In our tests on 11 semiconductors with no atom heavier than tellurium, r²SCAN's split-off energies were typically 5% under the measured ones (in Carrier and Wei, arXiv:cond-mat/0403409), while its gaps are usually too narrow, and its spin splittings have had only one test against measurement (Sakano et al., arXiv:1205.3005)."}, "notes": ["The bands, and so the gap, were made self-consistent with spin–orbit coupling, with no atom moved.", "Coordinates of k are in the reciprocal axes of the conventional cell.", "The remaining notes are on the crystal's structure and ground state.", "Without spin–orbit coupling, the gap in r²SCAN of a halide of Tl or Pb is typically about 10% too narrow.", "With spin–orbit coupling a gap in r²SCAN is usually too narrow, so it needn't be nearer the real one than the gap without."], "caution": "Some of these results are doubtful; see the notes after them.", "structure": {"cell": {"a": 6.012, "b": 6.004, "c": 6.063, "beta": 94.56}, "sites": [["Pb", "1a", 0, 0, 0], ["C", "1b", 0.4207, 0.5, 0.5897], ["H", "1b", 0.5227, 0.5, 0.7458], ["H", "2c", 0.3172, 0.3515, 0.5717], ["H", "2c", 0.7375, 0.3321, 0.4278], ["S", "1b", 0.5941, 0.5, 0.359], ["Br", "1a", 0.4841, 0, 0.023], ["Br", "1a", 0.9628, 0, 0.5051], ["Br", "1b", 0.9922, 0.5, 0.003]], "relaxed_in": "r²SCAN", "starting_structure": "a calculated one from the Alexandria database"}, "values": {"r²SCAN_gap_without_the_coupling_eV": 2.19, "r²SCAN_gap_with_the_coupling_eV": 1.01, "valence_top_at": "near k = (0.49, 0.5, −0.5)", "conduction_bottom_at": "near k = (0.48, 0.5, −0.52)", "valence_spin_splitting_meV": 3, "valence_spin_splitting_coefficient_α_eV_Å": 0.26, "conduction_split_off_energy_eV": 1.68, "conduction_spin_splitting_meV": 74, "conduction_spin_splitting_coefficient_α_eV_Å": 1.2}, "ground_state": {"method": "r²SCAN", "program": "dft", "energy_above_hull_meV_per_atom": 4, "magnetic_order": "none"}, "notes_on_the_results": {"notes": ["r²SCAN's gap with the coupling, 1.01 eV, is well under HSE06's, 2.46, which can make the spin splittings many times too large.", "Without the coupling, the conduction edge at the zone-boundary point k = (0.5, 0.5, −0.5) has three levels within 214 meV. With it, the second pair of levels there lies 1.61 eV higher than the first, and the third 1.75 eV higher. That fits one threefold level which the crystal field has split, with a split-off energy of 1.68 eV, though the levels' orbitals weren't examined.", "Without the coupling, the valence edge isn't a threefold level that lies clear of the other bands, so it gets no split-off energy.", "Spins at the valence edge: the band's two branches lie 2.6 meV apart. The edge lies 0.005 Å⁻¹ from the zone-boundary point k = (0.5, 0.5, −0.5), where time reversal makes them meet, and under 1 meV higher than the band there. Near that point they part by 2αk, with a linear coefficient α of 0.26 eV Å across [1 0 3] and next to nothing along it. The spins circle round the point at right angles to k, in Rashba's pattern. Their component along any one axis makes up at most 51% of their squared length, with each direction of k weighted by its splitting squared. Rashba's pattern makes up 90% of the spins' squared length, with the same weights.", "Spins at the conduction edge: the band's two branches lie 74 meV apart. The edge lies 0.032 Å⁻¹ from the zone-boundary point k = (0.5, 0.5, −0.5), where time reversal makes them meet, and 18 meV lower than the band there. Near that point they part by 2αk, with a linear coefficient α of 1.20 eV Å along [1 0 1], 0.31 along [0 1 0], and next to nothing at right angles to both. The spins keep mostly to one axis, along [0 1 0]. Their component along it makes up 92% of their squared length, with each direction of k weighted by its splitting squared. Rashba's pattern makes up 73% of the spins' squared length, with the same weights."]}, "run_times": {"this_property": ["r²SCAN+SOC single point with band energies (11 atoms, 48 k-points, with a search for the band edges over many further k-points): 33 s on 16 vCPUs (Intel Xeon)."]}}